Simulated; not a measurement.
{"formula": "Cs3Ag2LaF9", "space_group": "P-3m1", "property": "relaxed structure and formation energy", "method": {"name": "r²SCAN", "program": "dft", "known_error": "On oxides and halides in our tests, it missed measured formation enthalpies by 0.07 eV per atom and volumes by 1% on average. Its competing phases and elements may have used any of our builds. Put on one zero, their energies agreed within 0.13 meV per atom in nine of ten, but about one magnetic run in fifty ended in another state."}, "notes": ["A learned potential took the relaxation's first steps, and DFT finished it. No distortion of lower symmetry was looked for, except any that an order of spins or orbitals brings, so the crystal may be unstable against one.", "The hull is built from a list of measured and predicted phases of these elements, in the same method. Most of those were relaxed by a learned potential and then loosely by DFT, which in a few left the potential's cell as it was.", "In our tests the cohesive energies of 22 transition metals missed by 0.4 eV per atom on average, and a compound carries its elements' errors in proportion.", "The states at the Fermi level are averaged over about 0.1 eV.", "A label such as Cs1 counts that element's sites, in the structure's order.", "The formation energy is relative to bcc Cs, fcc Ag, double hcp La and F₂ molecules.", "Our list of phases has no other structure of this formula, so none was compared.", "Without a U, r²SCAN can turn an insulating oxide or halide with moments into a metal.", "r²SCAN can give a metal moments that are too large, or that the real one lacks, and can choose the wrong order."], "caution": "Some of these results are doubtful; see the notes after them.", "structure": {"cell": {"a": 6.48, "c": 8.16}, "sites": [["Cs", "1a", 0, 0, 0], ["Cs", "2d", "1/3", "2/3", 0.2968], ["Ag", "2d", "1/3", "2/3", 0.8433], ["La", "1b", 0, 0, 0.5], ["F", "3e", 0.5, 0, 0], ["F", "6i", 0.1658, 0.8342, 0.6684]], "relaxed_in": "r²SCAN", "before_relaxation": {"source": "a calculated one from the Alexandria database", "space_group": "P-3m1", "cell": {"a": 6.591, "c": 8.264}, "sites": [["Cs", "1a", 0, 0, 0], ["Cs", "2d", "1/3", "2/3", 0.2963], ["Ag", "2d", "1/3", "2/3", 0.8412], ["La", "1b", 0, 0, 0.5], ["F", "3e", 0.5, 0, 0], ["F", "6i", 0.1639, 0.8361, 0.6664]]}}, "values": {"formation_energy_eV_per_atom": -2.792, "energy_above_hull_meV_per_atom": 46, "cohesive_energy_eV_per_atom": 4.1, "band_gap_eV": 0.0, "states_at_fermi_level_per_eV_per_atom": 0.21, "unenhanced_sommerfeld_coefficient_mJ_per_K2_per_mol_of_atoms": 0.5, "density_g_per_cm3": 5.17, "volume_Å3_per_atom": 19.78, "magnetic_order": "ferromagnetic", "kind_of_order_is_decided_in_this_method": false, "net_moment_μB_per_formula_unit": 1.0, "dimensions_of_bonding": 3, "is_polar": false, "nearest_neighbours_Å": {"Ag–F": 2.27, "La–F": 2.31, "Cs–F": 3.06}, "neighbours": {"Cs1": "12 F (6 at 3.24 and 6 at 3.28 Å) [CsF₁₂ cuboctahedron]", "Cs2": "12 F (3 at 3.06, 6 at 3.25 and 3 at 3.57 Å) [CsF₁₂ cuboctahedron]", "Ag": "6 F (3 at 2.27 and 3 at 2.36 Å) [AgF₆ octahedron]", "La": "6 F at 2.31 Å [LaF₆ octahedron]", "F1": "2 Ag at 2.27 Å (180° apart) and 4 Cs (2 at 3.06 and 2 at 3.24 Å)", "F2": "1 La at 2.31 Å, 1 Ag at 2.36 Å and 4 Cs (2 at 3.25, 1 at 3.28 and 1 at 3.57 Å)"}, "shortest_distances_of_other_pairs_Å": {"Cs–Ag": 3.7}, "lowest_mixture_of_other_formulas": [{"formula": "Cs3Ag2F7", "space_group": "Ccce", "share_of_atoms": 0.533, "formation_energy_eV_per_atom": -2.225, "structure_is_by_analogy": true}, {"formula": "CsLaF4", "space_group": "Pnma", "share_of_atoms": 0.4, "formation_energy_eV_per_atom": -3.988, "structure_is_by_analogy": true}, {"formula": "Ag2F", "space_group": "P-3m1", "share_of_atoms": 0.067, "formation_energy_eV_per_atom": -0.847, "structure_is_from": "the Materials Project"}], "energy_above_that_mixture_meV_per_atom": 46}, "notes_on_the_results": {"notes": ["Through its 6 F, Ag shares corners with 3 Ag (Ag–F–Ag 180°) and 3 La. Through its 6 F, La shares corners with 6 Ag. That count leaves out Cs.", "The magnetic order is undecided, since the lowest states are too close to rank with confidence.", "The Ag ions lie on a symmetry axis and, by a rough count from the net moment, may have their d level partly filled. Uniform strains that split it led to no clearly lower state, but no run started from a Jahn–Teller distortion that alternates from ion to ion. So r²SCAN could have missed a gap that needs such a distortion, or an order of the orbitals or charges.", "Its Fermi level lies about 0.2 eV below a gap of about 3.4 eV, with 1 hole between them for every 15 atoms."]}, "run_times": {"relaxation_and_ground_state": ["The learned potential PET-MAD, first guess at the structure, which DFT may not use (15 atoms): 13 s on 4 vCPUs (Intel Xeon).", "r²SCAN single point, 6 runs (15 atoms): from 8 s (100 k-points, light settings) to 14 s (48 k-points, spin-polarised, light settings) on 4 vCPUs (AMD EPYC), summing to 70 s.", "r²SCAN single point, 11 runs (spin-polarised): from 8 s (15 atoms, 144 k-points, light settings) to 47 s (30 atoms, 72 k-points, light settings) on 16 vCPUs (Intel Xeon), summing to 4.1 min.", "r²SCAN relaxation (15 atoms, 144 k-points, spin-polarised, 5 steps): 15 s on 16 vCPUs (Intel Xeon).", "r²SCAN single point, 3 runs (15 atoms, spin-polarised, light settings): from 80 s (100 k-points) to 2.3 min (48 k-points) on 4 vCPUs (AMD EPYC), summing to 5.7 min.", "r²SCAN single point with band energies, 3 runs (15 atoms, 384 k-points, spin-polarised): from 13 s (bands at 11 k-points) to 58 s (bands at 104 k-points) on 16 vCPUs (Intel Xeon), summing to 1.7 min.", "Together these used 2.1 vCPU-hours."]}}